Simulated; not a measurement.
{"formula": "K2Ca(CO3)2", "space_group": "R-3m", "property": "relaxed structure and ground state", "method": {"name": "r²SCAN+D3", "program": "dft", "in_general": "The crystal is relaxed with density functional theory in a plane-wave PAW code, using r²SCAN+D3, with spin. That is r²SCAN, a meta-GGA functional, with the D3(BJ) correction for dispersion forces. DFT starts from a learned potential's guess (PET-MAD or PET-OMat) where that lies near the starting structure, and from the starting structure too where the guess goes far. A few collinear magnetic orders are tried wherever a moment survives, and the relaxation keeps the starting symmetry unless such an order lowers it. All this is at 0 K, for perfectly ordered crystals, without zero-point energy, spin–orbit coupling or a Hubbard U. D3 adds an attraction between pairs of atoms, whose strength goes by their elements and their numbers of neighbours. It is used with Becke–Johnson damping and without its three-body term. D4 has one, but its pair terms differ too, since they depend on charges and have other fitted numbers. In the binding between layers, chains or molecules, that difference outweighed the triples in about half of 38 crystals that we compared. For some elements the pairs' strength can change abruptly with the number of neighbours, which put steps of up to 75 meV per atom in the energies of their measured crystals as we scaled the cells. Such steps turned up with Cr, Mn, Fe, Co, Ni, Ge, Mo, Tc, Ru, Pd, In, Sn, W, Re, Tl and Pb, though seldom with some of them."}, "structure": {"cell": {"a": 5.368, "c": 17.787}, "sites": [["K", "6c", 0, 0, 0.2088], ["Ca", "3a", 0, 0, 0], ["C", "6c", 0, 0, 0.4129], ["O", "18h", 0.1384, 0.8616, 0.5866]], "relaxed_in": "r²SCAN+D3", "starting_structure": "a measured one from the Crystallography Open Database", "before_relaxation": {"space_group": "R-3m", "cell": {"a": 5.382, "c": 18.156}, "sites": [["K", "6c", 0, 0, 0.2093], ["Ca", "3a", 0, 0, 0], ["C", "6c", 0, 0, 0.4117], ["O", "18h", 0.1378, 0.8622, 0.5875]]}}, "values": {"volume_Å3_per_atom": 13.45, "density_g_per_cm3": 2.67, "formation_energy_eV_per_atom": -2.212, "band_gap_eV": 5.19, "least_direct_gap_eV": 5.19, "magnetic_order": "none"}, "measured": ["Measured at an unlisted temperature: a = 5.382 Å and c = 18.156 Å (Effenberger and Langhof, Acta Crystallographica C, 1984; COD 9016684). The relaxed volume is 2.5% smaller. In the measured cell, the relaxed fractional coordinates put every atom within 0.03 Å of its measured place."], "notes_on_the_results": {"notes": ["Relaxed K₂Ca(CO₃)₂: space group R-3m, 11 atoms in the primitive cell, 13.45 Å³ per atom, 2.67 g/cm³", "Neighbours: K has 9 O (6 at 2.81 and 3 at 2.92 Å), 4 C (3 at 3.20 and 1 at 3.63 Å) and 3 K at 3.44 Å [3 more C at 3.86 Å]. Ca has 6 O at 2.30 Å [CaO₆ octahedron, angles 86 to 94°]. C has 3 O at 1.29 Å and 4 K (3 at 3.20 and 1 at 3.63 Å). O has 1 C at 1.29 Å, 1 Ca at 2.30 Å and 3 K (2 at 2.81 and 1 at 2.92 Å). The shortest K–Ca distance is 3.71 Å.", "Formation energy: −2.212 eV per atom, from bcc K (space group Im-3m), fcc Ca (space group Fm-3m), graphite (space group P6_3/mmc) and O₂ molecules.", "Magnetism: no moments survive from a start with parallel spins.", "Band gap (r²SCAN+D3): 5.19 eV, direct, at Γ."]}, "run_times": {"this_calculation": ["r²SCAN+D3 single point, 2 runs (11 atoms): 4 s (245 k-points) and 5 s (108 k-points, spin-polarised) on 4 vCPUs (AMD EPYC).", "r²SCAN+D3 relaxation (11 atoms, 108 k-points, 8 steps): 7 s on 4 vCPUs (AMD EPYC).", "r²SCAN+D3 single point with band energies, 2 runs (11 atoms, 108 k-points): 4 s (bands at 13 k-points) and 6 s (bands at 60 k-points) on 4 vCPUs (AMD EPYC).", "s-dftd3, D3 dispersion energies at several volumes (11 atoms): 1 s on 4 vCPUs (AMD EPYC).", "Together these used 1.8 vCPU-minutes."]}}